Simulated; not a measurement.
{"formula": "Cs2NaCo(CN)6", "space_group": "P2_1/c", "property": "refractive index and optical absorption", "method": {"name": "r²SCAN by independent particles, moved to HSE06's gap, without excitons, local fields, phonons or spin–orbit coupling", "program": "dft"}, "notes": ["The onsets share the error of HSE06's gap. In our tests on eight compounds of Cr, Fe, Co or Ni without moments, HSE06's gap was always wider than the measured one, by 0.5 to 2.3 eV, about as much as it lay above plain r²SCAN's.", "Coordinates of k are in the reciprocal axes of the conventional cell.", "The remaining notes are on the crystal's structure and ground state.", "The gap in r²SCAN is typically 20 to 30% too narrow, by our tests.", "r²SCAN puts the magnetic metals Cr, Fe and Co too low in energy beside many of their compounds, so this crystal's energy above the hull may be too high."], "caution": "Some of these results are doubtful; see the notes after them.", "structure": {"cell": {"a": 7.474, "b": 7.702, "c": 13.078, "beta": 124.71}, "sites": [["Cs", "4e", 0.2366, 0.0492, 0.75], ["Na", "2a", 0, 0, 0], ["Co", "2d", 0.5, 0, 0.5], ["C", "4e", 0.2778, 0.1418, 0.479], ["C", "4e", 0.3338, 0.6976, 0.9757], ["C", "4e", 0.3737, 0.0084, 0.3288], ["N", "4e", 0.1388, 0.2295, 0.465], ["N", "4e", 0.2299, 0.6796, 0.4593], ["N", "4e", 0.2956, 0.0158, 0.2225]], "relaxed_in": "r²SCAN", "starting_structure": "a calculated one from the Materials Project"}, "values": {"refractive_index_at_long_wavelengths": 1.61, "electronic_permittivity": 2.58, "refractive_index_at_589_nm": 1.62, "birefringence_at_long_wavelengths": 0.003, "birefringence_at_589_nm": 0.004, "abbe_number": 53, "onset_of_direct_absorption_at_1_per_μm_eV": 6.95, "onset_above_band_gap_eV": 0.08, "onset_of_direct_absorption_at_10_per_μm_eV": 7.69, "direct_absorption_at_589_nm_per_μm": 0, "efficiency_of_an_ideal_solar_cell_0.5_μm_thick_by_direct_absorption_percent": 0.0}, "ground_state": {"method": "r²SCAN", "program": "dft", "energy_above_hull_meV_per_atom": 27, "magnetic_order": "none"}, "notes_on_the_results": {"notes": ["The shift to HSE06's gap, of 2.03 eV, is probably set by d or f levels. It would then be false for the other transitions, and this spectrum far from the real one.", "Every transition is moved up by 2.03 eV, which makes the least direct gap 6.88 eV, as in HSE06. That is also its band gap.", "The transition across r²SCAN's least direct gap, at the zone-boundary point k = (0.5, 0.5, −0.5), is forbidden or nearly so: its Kane energy 2|p|²/m is under 0.01 eV. The first transition at that point whose mean Kane energy is 1 eV or more lies 0.81 eV higher.", "The polarisations' onsets lie close together: their spread, from where one reaches 1 per μm to where all do, is 0.01 eV.", "Up to 14 eV, the mean ε₂, smoothed, has 6 peaks, of which the lowest in energy and the most prominent are 4.2 at 7.8 eV, 6.0 at 9.2 eV, 4.5 at 10.0 eV and 3.2 at 13.2 eV.", "If this gap lies between the filled and the empty d levels of Co, HSE06 may overstate it, since in pyrite it sets such levels over 1 eV farther apart than GW does (Zhang and Jiang, 2021, Front. Chem. 9, 747972). The onsets would then be too high, and the index too low."], "on_the_method": {"known_error": "In our test on pyrite, in which so large a shift was set by d levels, this method put the edge of absorption over 1 eV too high."}}, "run_times": {"this_property": ["HSE06 single point with band energies (32 atoms, 8 k-points, bands at 4 k-points): 49 s on 16 vCPUs (AMD EPYC).", "r²SCAN single point with independent-particle optics, 2 runs (32 atoms, 36 k-points): 19 s (1 k-point for the optics, 81 empty bands) and 4.7 min (130 empty bands) on 16 vCPUs (AMD EPYC).", "Together these used 93 vCPU-minutes."]}}